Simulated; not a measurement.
{"material": "Pb(001) on CaF₂(110) (fluorite structure)", "family": "metal films on oxides and halides", "design": {"metal": "Pb(001)", "substrate": "CaF2(110)"}, "interface": "Pb(001) on CaF₂(110) (fluorite structure)", "metal_structure": "fcc", "model": "A clean film on a clean face, at 0 K. It is strained to a common cell with at least six of its atoms to a layer, and never to a smaller one or a multiple of that, even where the two lattices match, so it usually meets the face at many different sites. The work of adhesion is the work to part them, or twice the metal's surface energy if that is less. The contact angle follows from it by the Young–Dupré equation.", "method": "r²SCAN+rVV10 with PAW, in the DFT code. The learned potential PET-MAD searched for the face's reconstruction and the film's placing, and DFT relaxed the lowest that it found, with the ceramic's lower half held and the film's outer layers rigid. There is no dipole correction. Each material's crystal, the ceramic's surface energy and the metal's were calculated once beforehand, and aren't among this design's timed runs. The crystals are from the DFT code, and a surface energy whose method isn't given above is from the DFT code.", "check_against_measurements": {"summary": "The work of adhesion was compared with published wetting, mostly read at second hand (Harding 1970, Ogino 1973, Li 1992, Gladkikh 2015, and others). Nearly all is of liquid drops, whose works were divided by 0.78, the median ratio of the liquids' measured tensions to the calculated surface energies. On 46 pairs, changes were 0.73 J/m² off, against 0.84 for predicting none, but changes of substrate alone were no better than predicting none, and Fe, Co and Ni on silica came out about 1 J/m² too low. So the least change is supported only for a change of metal. A single contact angle, fitted to all pairs, does better, at 0.60. Pairs that reacted in the laboratory were left out, though some are allowed here, such as Ti on MgO. The angle was not scored, and the height and the barrier are unchecked. Three pairs that were found later, on Y₂O₃ and BaTiO₃, were missed by 0.4 to 0.6 J/m², and leave those figures nearly as they are. Only 16 of the listed crystals were compared, so the rest are unchecked, as are films of Sb, Bi and compounds.", "properties": {"work of adhesion": {"bar": "missed, with an error in a change of 0.73 J/m² where at most 0.45 was allowed, and 73% of signs right where 80% were needed", "least_change_taken_as_resolved": "0.8 J/m²"}}, "failed": {"a work of adhesion's change between two substrates": "an error in a change of 0.68 J/m², against a bar of 0.45 and 0.60 for predicting no change"}}, "work_of_adhesion_J_per_m2": 0.3, "work_to_part_J_per_m2": 0.3, "work_to_part_before_sides_relax_J_per_m2": 0.32, "work_to_part_by_PET_MAD_J_per_m2": 0.19, "given_back_as_sides_relax_J_per_m2": {"film": 0.01, "ceramic": 0.0}, "contact_angle_degrees": 111, "metal_surface_energy_J_per_m2": 0.47, "ceramic_surface_energy_mean_of_both_faces_J_per_m2": 0.86, "first_layer_above_highest_ceramic_atom_angstrom": 3.02, "first_layer_to_nearest_ceramic_atom": {"Pb–F": {"least_angstrom": 3.08, "mean_angstrom": 3.35, "film_atoms": 10, "film_atoms_near_the_least": 6, "near_means_within_angstrom": 0.35}, "Pb–Ca": {"least_angstrom": 3.43, "mean_angstrom": 3.76, "film_atoms": 10, "film_atoms_near_the_least": 7, "near_means_within_angstrom": 0.35}}, "in_the_top_angstrom_of_a_cell_of_the_bare_face": "2 F and 1 Ca", "area_angstrom2": 124.5, "film_principal_strains": [0.0372, -0.0221], "angle_as_laid_between_film_shortest_in_plane_bond_and_face_shortest_repeat_degrees": 27.9, "k_mesh": [3, 2, 1], "electron_barrier_with_HSE06_edges_eV": 4.48, "ceramic_HSE06_gap_on_its_mesh_eV": 9.52, "barrier_range_over_the_middle_atoms_eV": 0.19, "barrier_definition": "The bulk's HSE06 conduction edge, lined up on the electrostatic potential at the slab's middle atoms, less the slab's r²SCAN+rVV10 Fermi level. The range is the span of those atoms' line-ups. That span is between single sites of a thin, relaxed slab, and isn't the mean's error. In 173 test designs the innermost atoms alone moved the mean by at most about 0.25 eV.", "structure_relaxed_by_PET_MAD": {"cell_angstrom": [[7.66, 0.0, 0.0], [0.0, 16.248, 0.0], [0.0, 0.0, 29.312]], "elements": ["F", "F", "F", "F", "F", "F", "F", "F", "F", "F", "F", "F", "Ca", "Ca", "Ca", "Ca", "Ca", "Ca", "F", "F", "F", "F", "F", "F", "F", "F", "F", "F", "F", "F", "Ca", "Ca", "Ca", "Ca", "Ca", "Ca", "F", "F", "F", "F", "F", "F", "F", "F", "F", "F", "F", "F", "Ca", "Ca", "Ca", "Ca", "Ca", "Ca", "F", "F", "F", "F", "F", "F", "F", "F", "F", "F", "F", "F", "Ca", "Ca", "Ca", "Ca", "Ca", "Ca", "F", "F", "F", "F", "F", "F", "F", "F", "F", "F", "F", "F", "Ca", "Ca", "Ca", "Ca", "Ca", "Ca", "Pb", "Pb", "Pb", "Pb", "Pb", "Pb", "Pb", "Pb", "Pb", "Pb", "Pb", "Pb", "Pb", "Pb", "Pb", "Pb", "Pb", "Pb", "Pb", "Pb", "Pb", "Pb", "Pb", "Pb", "Pb", "Pb", "Pb", "Pb", "Pb", "Pb", "Pb", "Pb", "Pb", "Pb", "Pb", "Pb", "Pb", "Pb", "Pb", "Pb"], "positions_angstrom": [[1.915, 4.127, 5.501], [1.915, 9.543, 5.501], [1.915, 14.96, 5.501], [5.745, 4.127, 5.501], [5.745, 9.543, 5.501], [5.745, 14.96, 5.501], [1.915, 1.294, 5.5], [1.915, 6.711, 5.5], [1.915, 12.127, 5.5], [5.744, 1.294, 5.5], [5.744, 6.711, 5.5], [5.744, 12.127, 5.5], [7.659, 0.002, 5.657], [7.659, 5.419, 5.657], [7.659, 10.835, 5.657], [3.83, 0.002, 5.657], [3.83, 5.419, 5.657], [3.83, 10.835, 5.657], [7.659, 1.362, 7.443], [7.659, 6.778, 7.443], [7.659, 12.195, 7.443], [3.83, 1.362, 7.443], [3.83, 6.778, 7.443], [3.83, 12.195, 7.443], [7.66, 4.058, 7.443], [7.66, 9.474, 7.443], [7.66, 14.891, 7.443], [3.83, 4.058, 7.443], [3.83, 9.474, 7.443], [3.83, 14.891, 7.443], [1.915, 2.71, 7.361], [1.915, 8.126, 7.361], [1.915, 13.542, 7.361], [5.745, 2.71, 7.361], [5.745, 8.126, 7.361], [5.745, 13.542, 7.361], [1.915, 4.062, 9.341], [1.915, 9.478, 9.341], [1.915, 14.894, 9.341], [5.745, 4.062, 9.341], [5.745, 9.478, 9.341], [5.745, 14.894, 9.341], [1.915, 1.354, 9.341], [1.915, 6.77, 9.341], [1.915, 12.186, 9.341], [5.745, 1.354, 9.341], [5.745, 6.77, 9.341], [5.745, 12.186, 9.341], [0.0, 0.0, 9.342], [0.0, 5.416, 9.342], [0.0, 10.832, 9.342], [3.83, 0.0, 9.342], [3.83, 5.416, 9.342], [3.83, 10.832, 9.342], [7.642, 1.364, 11.294], [7.662, 6.779, 11.254], [7.664, 12.189, 11.274], [3.849, 1.361, 11.292], [3.822, 6.781, 11.254], [3.824, 12.197, 11.27], [7.626, 4.055, 11.29], [7.67, 9.472, 11.279], [7.668, 14.888, 11.257], [3.855, 4.053, 11.284], [3.817, 9.476, 11.277], [3.824, 14.888, 11.254], [1.914, 2.712, 11.306], [1.913, 8.126, 11.292], [1.913, 13.538, 11.292], [5.742, 2.706, 11.278], [5.741, 8.127, 11.295], [5.747, 13.541, 11.293], [1.909, 4.112, 13.215], [1.923, 9.526, 13.308], [1.926, 14.938, 13.22], [5.726, 4.063, 13.386], [5.742, 9.524, 13.239], [5.747, 14.973, 13.182], [1.926, 1.31, 13.264], [1.902, 6.731, 13.218], [1.905, 12.14, 13.276], [5.747, 1.357, 13.378], [5.745, 6.693, 13.191], [5.743, 12.142, 13.238], [7.681, -0.025, 13.061], [7.664, 5.442, 13.053], [7.648, 10.829, 13.058], [3.829, -0.029, 13.053], [3.802, 5.444, 13.052], [3.838, 10.845, 13.051], [4.076, 6.077, 16.445], [1.048, 4.35, 16.295], [5.669, 2.759, 15.701], [2.462, 9.268, 16.159], [7.11, 7.724, 16.258], [4.111, 14.15, 16.3], [1.123, 12.576, 16.193], [5.635, 10.935, 16.329], [2.539, 17.504, 16.215], [7.171, 15.793, 16.458], [6.403, 5.205, 18.568], [3.374, 3.563, 18.564], [0.239, 2.026, 18.589], [4.85, 8.496, 18.617], [1.741, 6.865, 18.621], [6.4, 13.356, 18.619], [3.304, 11.721, 18.604], [0.287, 10.118, 18.602], [4.842, 16.651, 18.573], [1.844, 14.996, 18.636], [4.089, 6.062, 21.335], [1.025, 4.437, 21.335], [5.621, 2.813, 21.335], [2.557, 9.312, 21.335], [7.153, 7.687, 21.335], [4.089, 14.186, 21.335], [1.025, 12.562, 21.335], [5.621, 10.937, 21.335], [2.557, 17.436, 21.335], [7.153, 15.811, 21.335], [6.387, 5.25, 23.812], [3.323, 3.625, 23.812], [0.259, 2.0, 23.812], [4.855, 8.5, 23.812], [1.791, 6.875, 23.812], [6.387, 13.374, 23.812], [3.323, 11.749, 23.812], [0.259, 10.124, 23.812], [4.855, 16.624, 23.812], [1.791, 14.999, 23.812]]}, "structure_relaxed_by_DFT": {"cell_angstrom": [[7.66, 0.0, 0.0], [0.0, 16.248, 0.0], [0.0, 0.0, 29.312]], "elements": ["F", "F", "F", "F", "F", "F", "F", "F", "F", "F", "F", "F", "Ca", "Ca", "Ca", "Ca", "Ca", "Ca", "F", "F", "F", "F", "F", "F", "F", "F", "F", "F", "F", "F", "Ca", "Ca", "Ca", "Ca", "Ca", "Ca", "F", "F", "F", "F", "F", "F", "F", "F", "F", "F", "F", "F", "Ca", "Ca", "Ca", "Ca", "Ca", "Ca", "F", "F", "F", "F", "F", "F", "F", "F", "F", "F", "F", "F", "Ca", "Ca", "Ca", "Ca", "Ca", "Ca", "F", "F", "F", "F", "F", "F", "F", "F", "F", "F", "F", "F", "Ca", "Ca", "Ca", "Ca", "Ca", "Ca", "Pb", "Pb", "Pb", "Pb", "Pb", "Pb", "Pb", "Pb", "Pb", "Pb", "Pb", "Pb", "Pb", "Pb", "Pb", "Pb", "Pb", "Pb", "Pb", "Pb", "Pb", "Pb", "Pb", "Pb", "Pb", "Pb", "Pb", "Pb", "Pb", "Pb", "Pb", "Pb", "Pb", "Pb", "Pb", "Pb", "Pb", "Pb", "Pb", "Pb"], "positions_angstrom": [[1.915, 4.127, 5.501], [1.915, 9.543, 5.501], [1.915, 14.96, 5.501], [5.745, 4.127, 5.501], [5.745, 9.543, 5.501], [5.745, 14.96, 5.501], [1.915, 1.294, 5.5], [1.915, 6.711, 5.5], [1.915, 12.127, 5.5], [5.744, 1.294, 5.5], [5.744, 6.711, 5.5], [5.744, 12.127, 5.5], [7.659, 0.002, 5.657], [7.659, 5.419, 5.657], [7.659, 10.835, 5.657], [3.83, 0.002, 5.657], [3.83, 5.419, 5.657], [3.83, 10.835, 5.657], [7.659, 1.362, 7.443], [7.659, 6.778, 7.443], [7.659, 12.195, 7.443], [3.83, 1.362, 7.443], [3.83, 6.778, 7.443], [3.83, 12.195, 7.443], [7.66, 4.058, 7.443], [7.66, 9.474, 7.443], [7.66, 14.891, 7.443], [3.83, 4.058, 7.443], [3.83, 9.474, 7.443], [3.83, 14.891, 7.443], [1.915, 2.71, 7.361], [1.915, 8.126, 7.361], [1.915, 13.542, 7.361], [5.745, 2.71, 7.361], [5.745, 8.126, 7.361], [5.745, 13.542, 7.361], [1.915, 4.062, 9.341], [1.915, 9.478, 9.341], [1.915, 14.894, 9.341], [5.745, 4.062, 9.341], [5.745, 9.478, 9.341], [5.745, 14.894, 9.341], [1.915, 1.354, 9.341], [1.915, 6.77, 9.341], [1.915, 12.186, 9.341], [5.745, 1.354, 9.341], [5.745, 6.77, 9.341], [5.745, 12.186, 9.341], [0.0, 0.0, 9.342], [0.0, 5.416, 9.342], [0.0, 10.832, 9.342], [3.83, 0.0, 9.342], [3.83, 5.416, 9.342], [3.83, 10.832, 9.342], [7.652, 1.362, 11.245], [7.66, 6.778, 11.234], [7.664, 12.189, 11.246], [3.839, 1.358, 11.248], [3.825, 6.78, 11.235], [3.826, 12.193, 11.242], [7.647, 4.057, 11.248], [7.662, 9.473, 11.244], [7.666, 14.886, 11.234], [3.84, 4.055, 11.243], [3.826, 9.476, 11.246], [3.828, 14.887, 11.235], [1.915, 2.709, 11.311], [1.913, 8.123, 11.312], [1.916, 13.542, 11.314], [5.744, 2.707, 11.321], [5.743, 8.124, 11.31], [5.747, 13.541, 11.308], [1.914, 4.116, 13.166], [1.912, 9.534, 13.195], [1.922, 14.948, 13.18], [5.737, 4.098, 13.236], [5.746, 9.53, 13.18], [5.746, 14.959, 13.152], [1.919, 1.302, 13.175], [1.905, 6.72, 13.175], [1.915, 12.132, 13.198], [5.746, 1.32, 13.23], [5.747, 6.706, 13.158], [5.743, 12.134, 13.173], [7.67, -0.007, 13.03], [7.655, 5.426, 13.035], [7.651, 10.828, 13.038], [3.838, -0.011, 13.036], [3.816, 5.424, 13.031], [3.836, 10.839, 13.035], [4.11, 6.072, 16.393], [1.065, 4.378, 16.29], [5.642, 2.795, 16.037], [2.511, 9.292, 16.21], [7.13, 7.716, 16.22], [4.097, 14.161, 16.25], [1.087, 12.557, 16.209], [5.637, 10.931, 16.293], [2.535, 17.479, 16.247], [7.128, 15.808, 16.392], [6.407, 5.214, 18.547], [3.365, 3.596, 18.554], [0.239, 2.01, 18.561], [4.859, 8.51, 18.555], [1.755, 6.878, 18.55], [6.397, 13.355, 18.546], [3.315, 11.735, 18.559], [0.277, 10.121, 18.562], [4.839, 16.655, 18.555], [1.825, 14.994, 18.553], [4.093, 6.058, 21.148], [1.03, 4.433, 21.148], [5.625, 2.808, 21.148], [2.562, 9.308, 21.148], [7.157, 7.683, 21.148], [4.093, 14.182, 21.148], [1.03, 12.557, 21.148], [5.625, 10.932, 21.148], [2.562, 17.432, 21.148], [7.157, 15.807, 21.148], [6.391, 5.245, 23.624], [3.328, 3.62, 23.624], [0.264, 1.996, 23.624], [4.859, 8.495, 23.624], [1.796, 6.87, 23.624], [6.391, 13.37, 23.624], [3.328, 11.745, 23.624], [0.264, 10.12, 23.624], [4.859, 16.619, 23.624], [1.796, 14.994, 23.624]]}, "run_times": ["search of a film's placings with PET-MAD (130 atoms): 85 s on 16 vCPUs (AMD EPYC).", "r²SCAN+rVV10 relaxation of a slab, 5 runs (40 to 130 atoms): 43 to 318 s each on 16 vCPUs (AMD EPYC, Intel Xeon).", "r²SCAN+rVV10 relaxation of a joined cell (130 atoms): 424 s on 16 vCPUs (AMD EPYC).", "r²SCAN+rVV10 relaxation of a bare slab, 2 runs (90 atoms): 76 to 141 s each on 16 vCPUs (AMD EPYC, Intel Xeon).", "r²SCAN+rVV10 relaxation of a bare film in the DFT code, 2 runs (40 atoms): 76 to 102 s each on 16 vCPUs (AMD EPYC).", "r²SCAN+rVV10 single point of a crystal (3 atoms): 4 s on 16 vCPUs (Intel Xeon).", "HSE06 single point of a crystal (3 atoms): 6 s on 16 vCPUs (AMD EPYC).", "r²SCAN+rVV10 single point of a joined cell (130 atoms): 123 s on 16 vCPUs (Intel Xeon)."]}